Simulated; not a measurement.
{"formula": "PbFeO(BO3)", "space_group": "Pnma", "property": "phonon spectrum", "method": {"name": "harmonic phonons by finite displacements in r²SCAN+U", "program": "The DFT code for the forces and phonopy 4.13 for the interpolation, with our own scripts for the force constants and sums", "known_error": "In our tests of r²SCAN on magnetic insulators, mostly with a U, the highest optical frequency at Γ, without any longitudinal shift, was typically 1% from the measured one and at worst 35% (17 crystals), and the entropy, which lacks the spins' part, up to 22% too low (4)."}, "notes": ["The force constants are from frozen waves at 8 distinct wavevectors, on a superlattice that is at least 12 Å across.", "The LO–TO splitting is from Born charges and ε∞ found by perturbation theory with PBEsol+U, on the crystal as relaxed in PBEsol+U, with a U of 3.5 eV on Fe, so the longitudinal modes and the highest frequency are less sure than the rest.", "The sums over the modes are given whether or not the crystal survives to each temperature, and leave out anharmonicity, thermal expansion and the spins' part.", "An instability between the calculated wavevectors could be missed, as could a weak one to a uniform strain.", "The Debye temperature is that of a Debye spectrum with the same mean frequency, and can lie far from the usual one, which rests on the sound waves.", "The dispersion's lines are in the reciprocal axes of the conventional cell, and run from Γ up to the wave that doubles the primitive cell. A point with * is interpolated, which is least sure for the lowest branches, and can make a real mode imaginary. At ζ = 0 the longitudinal modes have their shift for that direction.", "Wavevectors q are in the reciprocal axes of the conventional cell.", "The vibrations are calculated without spin–orbit coupling, which can shift them with such heavy atoms.", "The remaining notes are on the crystal's structure and ground state.", "In our tests on oxides, the gap in r²SCAN with a U missed measured ones by 0.5 eV on average, and was about as often too wide as too narrow.", "r²SCAN+U can choose the wrong magnetic order, or give one to a crystal that really has none."], "structure": {"cell": {"a": 7.125, "b": 6.01, "c": 8.301}, "sites": [["Pb", "4c", 0.0704, 0.25, 0.3584], ["Fe", "4a", 0, 0, 0], ["B", "4c", 0.2801, 0.25, 0.7677], ["O", "4c", 0.1802, 0.25, 0.9098], ["O", "4c", 0.3981, 0.25, 0.382], ["O", "8d", 0.168, 0.5513, 0.1969]], "relaxed_in": "r²SCAN+U (U = 2.5 eV on Fe)", "starting_structure": "a measured one from the Crystallography Open Database"}, "values": {"has_imaginary_modes": false, "highest_frequency_cm-1": 1301, "optical_frequencies_at_gamma_cm-1": [53, 56, 68, 69, 72, 73, 76, 93, 98, 105, 109, 112, 140, 141, 147, 164, 165, 168, 192, 192, 194, 199, 213, 223, 225, 233, 251, 262, 272, 275, 281, 284, 289, 289, 302, 303, 312, 316, 325, 332, 339, 345, 350, 355, 359, 362, 387, 433, 435, 489, 500, 504, 509, 512, 515, 551, 555, 615, 619, 622, 626, 631, 635, 640, 662, 702, 702, 721, 728, 933, 940, 943, 946, 1201, 1211, 1212, 1220, 1220, 1226, 1229, 1297], "frequencies_at_zone_boundary_cm-1": {"q = (1/2, 0, 1/2)": [34, 34, 53, 53, 63, 63, 71, 71, 74, 74, 97, 97, 109, 109, 124, 124, 144, 144, 173, 173, 177, 177, 192, 192, 199, 199, 221, 221, 257, 257, 273, 273, 278, 278, 281, 281, 288, 288, 303, 303, 342, 342, 342, 342, 348, 348, 353, 353, 396, 396, 422, 422, 503, 503, 509, 509, 520, 520, 552, 552, 625, 625, 628, 628, 637, 637, 646, 646, 711, 711, 719, 719, 940, 940, 941, 941, 1206, 1206, 1220, 1220, 1225, 1225, 1276, 1276], "q = (0, 0, 1/2)": [47, 47, 51, 51, 62, 62, 65, 65, 87, 87, 97, 97, 104, 104, 126, 126, 144, 144, 169, 169, 177, 177, 194, 194, 197, 197, 218, 218, 253, 253, 266, 266, 278, 278, 285, 285, 288, 288, 313, 313, 331, 331, 332, 332, 357, 357, 366, 366, 385, 385, 448, 448, 504, 504, 504, 504, 529, 529, 550, 550, 621, 621, 627, 627, 629, 629, 653, 653, 702, 702, 728, 728, 938, 938, 943, 943, 1206, 1206, 1220, 1220, 1221, 1221, 1288, 1288], "q = (1/2, 0, 0)": [47, 47, 49, 49, 62, 62, 67, 67, 77, 77, 97, 97, 107, 107, 142, 142, 143, 143, 170, 170, 178, 178, 194, 194, 203, 203, 219, 219, 242, 242, 263, 263, 276, 276, 285, 285, 292, 292, 310, 310, 337, 337, 344, 344, 352, 352, 370, 370, 389, 389, 435, 435, 505, 505, 509, 509, 524, 524, 543, 543, 622, 622, 628, 628, 630, 630, 651, 651, 711, 711, 721, 721, 936, 936, 945, 945, 1206, 1206, 1218, 1218, 1221, 1221, 1282, 1282], "q = (0, 1/2, 0)": [51, 51, 58, 58, 62, 62, 83, 83, 84, 84, 90, 90, 126, 126, 132, 132, 166, 166, 169, 169, 187, 187, 203, 203, 218, 218, 223, 223, 250, 250, 253, 253, 270, 270, 287, 287, 291, 291, 311, 311, 317, 317, 324, 324, 351, 351, 361, 361, 371, 371, 440, 440, 493, 493, 514, 514, 540, 540, 570, 570, 618, 618, 619, 619, 639, 639, 647, 647, 701, 701, 722, 722, 938, 938, 943, 943, 1209, 1209, 1212, 1212, 1262, 1262, 1277, 1277], "q = (0, 1/2, 1/2)": [52, 52, 52, 52, 57, 57, 82, 82, 90, 90, 93, 93, 124, 124, 125, 125, 144, 144, 174, 174, 196, 196, 209, 209, 224, 224, 233, 233, 251, 251, 251, 251, 265, 265, 274, 274, 294, 294, 302, 302, 322, 322, 335, 335, 349, 349, 360, 360, 366, 366, 446, 446, 483, 483, 523, 523, 548, 548, 552, 552, 617, 617, 618, 618, 640, 640, 653, 653, 701, 701, 722, 722, 938, 938, 943, 943, 1206, 1206, 1222, 1222, 1233, 1233, 1301, 1301], "q = (1/2, 1/2, 1/2)": [56, 56, 56, 56, 68, 68, 68, 68, 92, 92, 92, 92, 129, 129, 129, 129, 160, 160, 160, 160, 199, 199, 199, 199, 222, 222, 222, 222, 250, 250, 250, 250, 277, 277, 277, 277, 301, 301, 301, 301, 322, 322, 322, 322, 353, 353, 353, 353, 410, 410, 410, 410, 507, 507, 507, 507, 550, 550, 550, 550, 618, 618, 618, 618, 645, 645, 645, 645, 712, 712, 712, 712, 940, 940, 940, 940, 1213, 1213, 1213, 1213, 1262, 1262, 1262, 1262], "q = (1/2, 1/2, 0)": [59, 59, 59, 59, 67, 67, 67, 67, 89, 89, 89, 89, 127, 127, 127, 127, 163, 163, 163, 163, 202, 202, 202, 202, 222, 222, 222, 222, 247, 247, 247, 247, 279, 279, 279, 279, 301, 301, 301, 301, 325, 325, 325, 325, 359, 359, 359, 359, 400, 400, 400, 400, 510, 510, 510, 510, 548, 548, 548, 548, 620, 620, 620, 620, 644, 644, 644, 644, 712, 712, 712, 712, 940, 940, 940, 940, 1218, 1218, 1218, 1218, 1257, 1257, 1257, 1257]}, "dispersion_cm-1": {"(ζ, 0, 0)": {"ζ = 0": [0, 0, 0, 53, 56, 68, 69, 72, 75, 76, 93, 98, 109, 112, 129, 140, 141, 147, 164, 165, 168, 192, 192, 194, 199, 213, 224, 225, 233, 256, 262, 272, 275, 284, 285, 289, 289, 302, 312, 316, 322, 325, 339, 345, 350, 355, 359, 362, 384, 423, 433, 435, 489, 500, 504, 509, 512, 515, 551, 573, 615, 619, 622, 626, 631, 635, 640, 662, 702, 709, 721, 728, 933, 940, 943, 946, 1201, 1211, 1213, 1220, 1220, 1226, 1264, 1297], "ζ = 1/4*": [29, 30, 34, 53, 62, 67, 68, 70, 75, 80, 87, 100, 107, 112, 133, 140, 144, 145, 166, 168, 170, 188, 189, 192, 199, 216, 221, 227, 239, 240, 260, 275, 276, 276, 283, 288, 291, 299, 310, 318, 326, 328, 343, 346, 350, 359, 361, 362, 382, 414, 427, 440, 495, 505, 507, 511, 513, 520, 542, 564, 618, 622, 623, 626, 631, 637, 640, 659, 704, 713, 718, 727, 934, 939, 944, 945, 1202, 1209, 1214, 1220, 1221, 1224, 1270, 1293], "ζ = 1/2": [47, 47, 49, 49, 62, 62, 67, 67, 77, 77, 97, 97, 107, 107, 142, 142, 143, 143, 170, 170, 178, 178, 194, 194, 203, 203, 219, 219, 242, 242, 263, 263, 276, 276, 285, 285, 292, 292, 310, 310, 337, 337, 344, 344, 352, 352, 370, 370, 389, 389, 435, 435, 505, 505, 509, 509, 524, 524, 543, 543, 622, 622, 628, 628, 630, 630, 651, 651, 711, 711, 721, 721, 936, 936, 945, 945, 1206, 1206, 1218, 1218, 1221, 1221, 1282, 1282]}, "(0, ζ, 0)": {"ζ = 0": [0, 0, 0, 53, 56, 68, 69, 72, 73, 76, 93, 98, 105, 109, 112, 140, 141, 153, 164, 165, 177, 192, 192, 194, 199, 214, 223, 225, 233, 251, 262, 272, 275, 281, 284, 289, 302, 303, 312, 316, 325, 332, 339, 345, 346, 355, 359, 360, 362, 387, 433, 435, 489, 500, 504, 509, 512, 551, 555, 569, 615, 619, 622, 626, 631, 637, 640, 662, 702, 702, 721, 728, 933, 940, 943, 946, 1201, 1213, 1220, 1220, 1226, 1229, 1291, 1297], "ζ = 1/4*": [34, 41, 52, 55, 58, 61, 70, 80, 82, 90, 96, 99, 111, 114, 120, 134, 149, 157, 161, 167, 184, 193, 197, 202, 203, 212, 225, 230, 234, 247, 261, 263, 278, 281, 285, 288, 295, 300, 310, 313, 320, 324, 330, 335, 343, 355, 358, 362, 367, 380, 435, 438, 494, 496, 502, 516, 535, 540, 562, 570, 615, 616, 623, 625, 631, 639, 641, 658, 701, 701, 721, 725, 935, 941, 942, 945, 1206, 1211, 1213, 1215, 1241, 1250, 1285, 1289], "ζ = 1/2": [51, 51, 58, 58, 62, 62, 83, 83, 84, 84, 90, 90, 126, 126, 132, 132, 166, 166, 169, 169, 187, 187, 203, 203, 218, 218, 223, 223, 250, 250, 253, 253, 270, 270, 287, 287, 291, 291, 311, 311, 317, 317, 324, 324, 351, 351, 361, 361, 371, 371, 440, 440, 493, 493, 514, 514, 540, 540, 570, 570, 618, 618, 619, 619, 639, 639, 647, 647, 701, 701, 722, 722, 938, 938, 943, 943, 1209, 1209, 1212, 1212, 1262, 1262, 1277, 1277]}, "(0, 0, ζ)": {"ζ = 0": [0, 0, 0, 53, 56, 68, 69, 72, 73, 79, 93, 98, 105, 109, 112, 141, 142, 147, 165, 167, 168, 192, 192, 194, 199, 213, 223, 225, 237, 251, 262, 272, 275, 281, 284, 289, 289, 303, 311, 312, 325, 328, 332, 339, 345, 350, 355, 362, 387, 403, 435, 454, 489, 500, 504, 512, 515, 548, 551, 555, 618, 619, 622, 626, 631, 635, 640, 662, 702, 702, 727, 728, 933, 940, 943, 946, 1201, 1211, 1213, 1220, 1220, 1229, 1276, 1297], "ζ = 1/4*": [29, 31, 40, 54, 56, 64, 67, 73, 80, 82, 91, 100, 107, 109, 111, 139, 142, 147, 165, 170, 174, 181, 186, 193, 199, 216, 221, 227, 242, 242, 264, 274, 278, 283, 283, 285, 288, 295, 307, 320, 326, 328, 330, 336, 352, 358, 361, 363, 379, 398, 440, 452, 494, 502, 504, 510, 518, 544, 548, 553, 620, 621, 622, 628, 630, 633, 644, 659, 702, 702, 727, 728, 935, 941, 942, 945, 1203, 1209, 1215, 1220, 1220, 1227, 1280, 1294], "ζ = 1/2": [47, 47, 51, 51, 62, 62, 65, 65, 87, 87, 97, 97, 104, 104, 126, 126, 144, 144, 169, 169, 177, 177, 194, 194, 197, 197, 218, 218, 253, 253, 266, 266, 278, 278, 285, 285, 288, 288, 313, 313, 331, 331, 332, 332, 357, 357, 366, 366, 385, 385, 448, 448, 504, 504, 504, 504, 529, 529, 550, 550, 621, 621, 627, 627, 629, 629, 653, 653, 702, 702, 728, 728, 938, 938, 943, 943, 1206, 1206, 1220, 1220, 1221, 1221, 1288, 1288]}}, "density_of_states": {"bin_width_cm-1": 100, "percent_of_modes": [14, 14, 17, 14, 5, 8, 10, 5, 0, 5, 0, 0, 10, 0]}, "mean_frequency_cm-1": 441, "mean_frequency_by_element_cm-1": {"Pb": 87, "Fe": 244, "B": 878, "O": 470}, "debye_temperature_of_the_mean_frequency_K": 846, "widest_gap_cm-1": 255, "branch_groups": [{"branches": 52, "range_cm-1": [0, 454], "kinetic_energy_percent": {"O": 52, "Pb": 23, "Fe": 21}}, {"branches": 8, "range_cm-1": [483, 573], "kinetic_energy_percent": {"O": 86, "Fe": 11}}, {"branches": 8, "range_cm-1": [615, 662], "kinetic_energy_percent": {"O": 90}}, {"branches": 4, "range_cm-1": [701, 728], "kinetic_energy_percent": {"B": 77, "O": 23}}, {"branches": 4, "range_cm-1": [933, 946], "kinetic_energy_percent": {"O": 100}}, {"branches": 8, "range_cm-1": [1201, 1301], "kinetic_energy_percent": {"B": 74, "O": 26}}], "zero_point_energy_meV_per_atom": 82.1, "vibrational_free_energy_meV_per_atom": {"50 K": 82, "100 K": 80, "200 K": 69, "298 K": 52, "600 K": -33, "1000 K": -199}, "vibrational_entropy_J_per_K_mol_atoms": {"50 K": 2.1, "100 K": 6.0, "200 K": 13.5, "298 K": 19.8, "600 K": 33.7, "1000 K": 45.4}, "isochoric_heat_capacity_J_per_K_mol_atoms": {"50 K": 3.6, "100 K": 7.9, "200 K": 13.9, "298 K": 17.4, "600 K": 22.0, "1000 K": 23.7}, "isochoric_specific_heat_at_298_K_J_per_g_K": 0.36, "mean_on_site_force_constant_N_per_m": {"Pb": 135, "Fe": 250, "B": 586, "O": 279}, "rms_displacement_along_one_axis_at_298_K_Å": {"Pb": 0.094, "Fe": 0.081, "B": 0.084, "O": 0.095}, "rms_displacement_along_one_axis_at_0_K_Å": {"Pb": 0.034, "Fe": 0.041, "B": 0.053, "O": 0.058}, "rms_displacement_by_axis_at_298_K_Å": {"Pb": {"a": 0.1, "b": 0.099, "c": 0.082}, "Fe": {"a": 0.095, "b": 0.065, "c": 0.081}, "B": {"a": 0.092, "b": 0.072, "c": 0.085}, "O": {"a": 0.111, "b": 0.075, "c": 0.095}}}, "ground_state": {"method": "r²SCAN+U", "program": "dft", "energy_above_hull_meV_per_atom": 0, "magnetic_order": "antiferromagnetic"}, "notes_on_the_results": {"notes": ["The optical frequencies at Γ are without the shift of the longitudinal modes, which takes none above the highest.", "The zone's boundary is listed only where a wave doubles the cell. The softest mode there has 64% of its kinetic energy on Pb, 19% on Fe and 16% on O.", "The forces are those of its calculated antiferromagnetic order at 0 K."]}, "run_times": {"this_property": ["r²SCAN+U single point, 113 runs (spin-polarised): from 25 s (28 atoms, 64 k-points) to 1.8 min (56 atoms, 32 k-points) on 16 vCPUs (AMD EPYC), summing to 2.0 h.", "PBEsol+U single point (28 atoms, 36 k-points, spin-polarised): 16 s on 4 vCPUs (AMD EPYC).", "PBEsol+U single point (28 atoms, 120 k-points, spin-polarised): 17 s on 16 vCPUs (AMD EPYC).", "PBEsol+U relaxation (28 atoms, 36 k-points, spin-polarised, 8 steps): 20 s on 16 vCPUs (AMD EPYC).", "PBEsol+U single point with band energies, 3 runs (28 atoms, 120 k-points, spin-polarised): from 25 s (bands at 10 k-points) to 35 s (bands at 74 k-points) on 16 vCPUs (AMD EPYC), summing to 94 s.", "PBEsol+U DFPT permittivity and Born charges with their ground state (28 atoms, 48 k-points, further k-points of its own for the field's response, spin-polarised): 2.5 min on 16 vCPUs (AMD EPYC).", "phonopy, phonon spectrum and thermal properties from given force constants (28 atoms): 11 s on 4 vCPUs (Intel Xeon).", "phonopy, phonon density of states from given force constants (28 atoms): 3 s on 4 vCPUs (Intel Xeon).", "phonopy, phonon dispersion from given force constants (28 atoms): 2 s on 4 vCPUs (Intel Xeon).", "Together these used 34 vCPU-hours."]}}